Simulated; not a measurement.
{"formula": "Sr2La6Cu7FeO20", "space_group": "Pm", "property": "band gap", "method": {"name": "HSE06, without phonons or spin–orbit coupling", "program": "dft", "known_error": "In our tests on 44 magnetic insulators of 3d metals, HSE06 missed the measured gap, mostly an edge of absorption, by 0.7 eV on average, and was usually too wide."}, "notes": ["Whether the gap is direct is judged in the zone of the magnetic cell, which is twice as large as the crystal's primitive cell and folds its bands.", "HSE06 can hold up moments and open a false gap in a compound that is really a metal, as many with one d electron or a mixed valence are.", "The remaining notes are on the crystal's structure and ground state.", "r²SCAN+U can choose the wrong magnetic order, or give one to a crystal that really has none."], "caution": "The crystal's structure or ground state is in some doubt; see the notes after the results.", "structure": {"cell": {"a": 10.72, "b": 3.916, "c": 10.715, "beta": 90}, "sites": [["Sr", "1a", 0.0023, 0, -0.0007], ["Sr", "1a", 0.4496, 0, 0.4905], ["La", "1a", 0.22, 0, 0.2664], ["La", "1a", 0.2231, 0, 0.7665], ["La", "1a", 0.5002, 0, 0.9896], ["La", "1a", 0.7182, 0, 0.7111], ["La", "1a", 0.7393, 0, 0.21], ["La", "1a", 0.9497, 0, 0.4837], ["Cu", "1b", 0.1978, 0.5, 0.5199], ["Cu", "1b", 0.2536, 0.5, 0.0196], ["Cu", "1b", 0.473, 0.5, 0.2385], ["Cu", "1b", 0.6963, 0.5, 0.4617], ["Cu", "1b", 0.7542, 0.5, 0.9614], ["Cu", "1b", 0.9762, 0.5, 0.2404], ["Cu", "1b", 0.9763, 0.5, 0.7387], ["Fe", "1b", 0.474, 0.5, 0.7378], ["O", "1a", 0.1902, 0, 0.5234], ["O", "1a", 0.2598, 0, 0.022], ["O", "1a", 0.4738, 0, 0.233], ["O", "1a", 0.4745, 0, 0.7473], ["O", "1a", 0.7024, 0, 0.4605], ["O", "1a", 0.7481, 0, 0.9604], ["O", "1a", 0.9761, 0, 0.2456], ["O", "1a", 0.9749, 0, 0.7329], ["O", "1b", 0.0674, 0.5, 0.4023], ["O", "1b", 0.107, 0.5, 0.8577], ["O", "1b", 0.136, 0.5, 0.1495], ["O", "1b", 0.3126, 0.5, 0.6531], ["O", "1b", 0.3428, 0.5, 0.3577], ["O", "1b", 0.3876, 0.5, 0.9049], ["O", "1b", 0.5731, 0.5, 0.5861], ["O", "1b", 0.601, 0.5, 0.1168], ["O", "1b", 0.638, 0.5, 0.83], ["O", "1b", 0.817, 0.5, 0.335], ["O", "1b", 0.8492, 0.5, 0.6162], ["O", "1b", 0.8723, 0.5, 0.0896]], "relaxed_in": "r²SCAN+U (U = 2.5 eV on Fe)", "starting_structure": "a calculated one from the Materials Project"}, "values": {"band_gap_eV": 1.44, "gap_type": "indirect", "least_direct_gap_eV": 1.7, "sizes_of_the_largest_moments_within_atomic_spheres_μB": {"Fe": 3.9, "Cu": 0.97}}, "ground_state": {"method": "r²SCAN+U", "program": "dft", "energy_above_hull_meV_per_atom": 0, "band_gap_eV": 0.0, "magnetic_order": "antiferromagnetic"}, "notes_on_the_results": {"notes": ["The structure was relaxed as a metal's, since r²SCAN+U leaves it no gap.", "The remaining notes are on the crystal's structure and ground state.", "The crystal comes out as a metal with its U, which suits insulators: a U favours moments, and an order of charges or orbitals that would open a gap can be missed."]}, "run_times": {"this_property": ["HSE06 single point with band energies, 2 runs (72 atoms, 8 k-points, spin-polarised): 4.0 min (bands at 3 k-points) and 5.9 min (bands at 5 k-points) on 32 vCPUs (AMD EPYC)."]}}